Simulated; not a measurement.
{"series": "Core levels after a step on Si(100)-(2×1), with one H on each dimer atom: M(C₅H₅)(NMe₂)₃ binds at Si–H and loses NMe₂ as HNMe₂", "what_changes": "the central atom M", "about": "These values are gathered from the members' own records, and the series may have further members that aren't given here. A pair of members is compared in the methods that have both. The methods disagree on it if two put it in opposite orders, each by more than any stated margin, and it's otherwise too close to tell if one is within that margin. Signs are counted likewise. A percentage is null where the mean size is within the margin. Agreement between methods doesn't show that they're right.", "quantities": [{"quantity": "N 1s binding energy from the clean face's vacuum level, in eV", "methods_and_checks": ["Plane-wave PAW DFT in VASP 6.6.1, as the difference of total energies with and without a core hole, corrected on a surface for the hole's periodic images. Each functional takes the same structure, which r²SCAN+rVV10 in our DFT code relaxed, mostly from a learned potential's proposal. Each element's binding energies are tied to one measured line, so the functionals' agreement on their size shows little, and it's their changes between members that test them. The runs have a frozen core, and on our test molecules r²SCAN's 2p shifts of Al, Si, P and S were on average 6 to 7% larger than all-electron PySCF's, by up to 0.6 eV, and some metals' were off by as large a share or more. A small shift whose initial- and final-state parts nearly cancel can be off by a larger one. A member with unlike atoms of an element gives the sort that its note names. Unless the quantity names an element, that atom can be of another element from one member to the next, as the one that binds comes first. Outside metals each face has its own zero, its vacuum level, so a change of binding energy between faces includes that of their potentials, and spectra wouldn't show it as it stands. Members can differ in their site and coverage, and their own records have the known errors."], "members": [{"member": "Hf", "note": "1s of N in C9H17HfN2, bonded to 2 C and Hf; its sort is unchecked against measurements", "r²SCAN": 402.76, "HSE06": 402.77, "PBEsol": 402.93}, {"member": "Zr", "note": "1s of N in C9H17N2Zr, bonded to 2 C and Zr; its sort is unchecked against measurements", "r²SCAN": 402.74, "HSE06": 402.74, "PBEsol": 402.92}], "agreement": {"margin": 0.1, "all methods": {"on_each_member's_sign": {"agree": 2, "disagree": 0}, "on_each_pair's_order": {"agree": 0, "disagree": 0, "too_close_to_tell": 1}}, "HSE06 against r²SCAN": {"on_each_member's_sign": {"agree": 2, "disagree": 0}, "on_each_pair's_order": {"agree": 0, "disagree": 0, "too_close_to_tell": 1}, "mean_difference": 0.005, "mean_absolute_difference_as_percent_of_the_mean_size": 0.0, "mean_absolute_difference_in_changes_between_members_as_percent_of_their_mean_size": null}, "PBEsol against r²SCAN": {"on_each_member's_sign": {"agree": 2, "disagree": 0}, "on_each_pair's_order": {"agree": 0, "disagree": 0, "too_close_to_tell": 1}, "mean_difference": 0.175, "mean_absolute_difference_as_percent_of_the_mean_size": 0.0, "mean_absolute_difference_in_changes_between_members_as_percent_of_their_mean_size": null}}}, {"quantity": "C 1s binding energy from the clean face's vacuum level, in eV", "methods_and_checks": ["Plane-wave PAW DFT in VASP 6.6.1, as the difference of total energies with and without a core hole, corrected on a surface for the hole's periodic images. Each functional takes the same structure, which r²SCAN+rVV10 in our DFT code relaxed, mostly from a learned potential's proposal. Each element's binding energies are tied to one measured line, so the functionals' agreement on their size shows little, and it's their changes between members that test them. The runs have a frozen core, and on our test molecules r²SCAN's 2p shifts of Al, Si, P and S were on average 6 to 7% larger than all-electron PySCF's, by up to 0.6 eV, and some metals' were off by as large a share or more. A small shift whose initial- and final-state parts nearly cancel can be off by a larger one. A member with unlike atoms of an element gives the sort that its note names. Unless the quantity names an element, that atom can be of another element from one member to the next, as the one that binds comes first. Outside metals each face has its own zero, its vacuum level, so a change of binding energy between faces includes that of their potentials, and spectra wouldn't show it as it stands. Members can differ in their site and coverage, and their own records have the known errors."], "members": [{"member": "Hf", "note": "1s of C in C9H17HfN2, bonded to 3 H and N; its sort is unchecked against measurements", "r²SCAN": 290.72, "HSE06": 290.72, "PBEsol": 290.69}, {"member": "Zr", "note": "1s of C in C9H17N2Zr, bonded to 3 H and N; its sort is unchecked against measurements", "r²SCAN": 290.56, "HSE06": 290.56, "PBEsol": 290.52}], "agreement": {"margin": 0.1, "all methods": {"on_each_member's_sign": {"agree": 2, "disagree": 0}, "on_each_pair's_order": {"agree": 1, "disagree": 0}}, "HSE06 against r²SCAN": {"on_each_member's_sign": {"agree": 2, "disagree": 0}, "on_each_pair's_order": {"agree": 1, "disagree": 0}, "mean_difference": 0.0, "mean_absolute_difference_as_percent_of_the_mean_size": 0.0, "mean_absolute_difference_in_changes_between_members_as_percent_of_their_mean_size": 0.0}, "PBEsol against r²SCAN": {"on_each_member's_sign": {"agree": 2, "disagree": 0}, "on_each_pair's_order": {"agree": 1, "disagree": 0}, "mean_difference": -0.035, "mean_absolute_difference_as_percent_of_the_mean_size": 0.0, "mean_absolute_difference_in_changes_between_members_as_percent_of_their_mean_size": 6.2}}}, {"quantity": "shift from the substrate's own line, of a surface atom that the species has changed, in eV", "methods_and_checks": ["Plane-wave PAW DFT in VASP 6.6.1, as the difference of total energies with and without a core hole, corrected on a surface for the hole's periodic images. Each functional takes the same structure, which r²SCAN+rVV10 in our DFT code relaxed, mostly from a learned potential's proposal. Each element's binding energies are tied to one measured line, so the functionals' agreement on their size shows little, and it's their changes between members that test them. The runs have a frozen core, and on our test molecules r²SCAN's 2p shifts of Al, Si, P and S were on average 6 to 7% larger than all-electron PySCF's, by up to 0.6 eV, and some metals' were off by as large a share or more. A small shift whose initial- and final-state parts nearly cancel can be off by a larger one. A member with unlike atoms of an element gives the sort that its note names. Unless the quantity names an element, that atom can be of another element from one member to the next, as the one that binds comes first. Outside metals each face has its own zero, its vacuum level, so a change of binding energy between faces includes that of their potentials, and spectra wouldn't show it as it stands. Members can differ in their site and coverage, and their own records have the known errors."], "members": [{"member": "Hf", "note": "2p3/2 of surface Si bonded to 3 Si, and to Hf of the species; its sort is unchecked against measurements", "r²SCAN": -0.33, "HSE06": -0.29, "PBEsol": -0.27}, {"member": "Zr", "note": "2p3/2 of surface Si bonded to 3 Si, and to Zr of the species; its sort is unchecked against measurements", "r²SCAN": -0.36, "HSE06": -0.32, "PBEsol": -0.29}], "agreement": {"margin": 0.1, "all methods": {"on_each_member's_sign": {"agree": 2, "disagree": 0}, "on_each_pair's_order": {"agree": 0, "disagree": 0, "too_close_to_tell": 1}}, "HSE06 against r²SCAN": {"on_each_member's_sign": {"agree": 2, "disagree": 0}, "on_each_pair's_order": {"agree": 0, "disagree": 0, "too_close_to_tell": 1}, "mean_difference": 0.04, "mean_absolute_difference_as_percent_of_the_mean_size": 11.6, "mean_absolute_difference_in_changes_between_members_as_percent_of_their_mean_size": null}, "PBEsol against r²SCAN": {"on_each_member's_sign": {"agree": 2, "disagree": 0}, "on_each_pair's_order": {"agree": 0, "disagree": 0, "too_close_to_tell": 1}, "mean_difference": 0.065, "mean_absolute_difference_as_percent_of_the_mean_size": 18.8, "mean_absolute_difference_in_changes_between_members_as_percent_of_their_mean_size": null}}}]}